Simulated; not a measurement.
{"formula": "La4Rh3Ga16", "space_group": "P4/mmm", "property": "Bader charges", "method": {"name": "r²SCAN, with Bader's analysis of the density", "program": "our DFT code", "known_error": "In our tests on over 100 crystals, our DFT code's and VASP's mean charges of an element differed by 0.01 e in the median, and by about 0.3 e at most, in perchlorates, where our DFT code's match a calculation with all the electrons."}, "notes": ["Sites are numbered by element in the order of the structure's list, and are given only where an element's atoms differ by 0.05 e or more.", "A Bader charge is not an oxidation state: in a salt it's usually smaller, and in an alloy it also counts how the atoms share the space.", "Our own script averages the atoms' charges, and gives any maximum of the density on a bond between two like atoms of a non-metal or metalloid to those atoms.", "Electrons between the atoms, as in an electride, count as an atom's unless the density has a maximum there."], "structure": {"cell": {"a": 6.249, "c": 11.481}, "sites": [["La", "4i", 0, 0.5, 0.1958], ["Rh", "1a", 0, 0, 0], ["Rh", "2e", 0, 0.5, 0.5], ["Ga", "2g", 0, 0, 0.2258], ["Ga", "2h", 0.5, 0.5, 0.1887], ["Ga", "4j", 0.2884, 0.2884, 0], ["Ga", "8r", 0.2458, 0.2458, 0.3862]], "relaxed_in": "r²SCAN", "starting_structure": "a calculated one from the Alexandria database"}, "values": {"mean_charges_e": {"La": 1.32, "Rh": -0.98, "Ga": -0.14}, "charges_of_unlike_sites_e": {"Rh1": -0.85, "Rh2": -1.05, "Ga1": -0.32, "Ga2": -0.48, "Ga3": -0.28, "Ga4": 0.05}, "mean_basin_volumes_Å3": {"La": 21.3, "Rh": 20.7, "Ga": 18.8}}, "ground_state": {"method": "r²SCAN", "program": "our DFT code", "energy_above_hull_meV_per_atom": 30, "magnetic_order": "none"}, "run_times": {"this_property": ["Our DFT code, r²SCAN single point with Bader charges (23 atoms, 192 k-points): 37 s on 16 vCPUs (Intel Xeon)."]}}